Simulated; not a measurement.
{"formula": "La3PtO7", "space_group": "Cmcm", "property": "Bader charges", "method": {"name": "r²SCAN, with Bader's analysis of the density", "program": "our DFT code", "known_error": "In our tests on over 100 crystals, our DFT code's and VASP's mean charges of an element differed by 0.01 e in the median, and by about 0.3 e at most, in perchlorates, where our DFT code's match a calculation with all the electrons."}, "notes": ["Sites are numbered by element in the order of the structure's list, and are given only where an element's atoms differ by 0.05 e or more.", "A Bader charge is not an oxidation state: in a salt it's usually smaller, and in an alloy it also counts how the atoms share the space.", "Our own script averages the atoms' charges, and gives any maximum of the density on a bond between two like atoms of a non-metal or metalloid to those atoms.", "Electrons between the atoms, as in an electride, count as an atom's unless the density has a maximum there.", "The values leave out spin–orbit coupling.", "The remaining notes are on the crystal's structure and ground state.", "Without a U, r²SCAN can turn an insulating oxide or halide with moments into a metal.", "The magnetic orders were compared without spin–orbit coupling, which is strong on Pt, and can change which is lowest.", "r²SCAN can give a metal moments that are too large, or that the real one lacks, and can choose the wrong order."], "structure": {"cell": {"a": 11.251, "b": 7.487, "c": 7.594}, "sites": [["La", "4a", 0, 0, 0], ["La", "8g", 0.2216, 0.3144, 0.25], ["Pt", "4b", 0, 0.5, 0], ["O", "4c", 0, 0.4078, 0.25], ["O", "8g", 0.1305, 0.0314, 0.25], ["O", "16h", 0.1253, 0.3164, 0.5422]], "relaxed_in": "r²SCAN", "starting_structure": "a calculated one from the Alexandria database"}, "values": {"mean_charges_e": {"La": 2.15, "Pt": 1.75, "O": -1.17}, "charges_of_unlike_sites_e": {"O1": -0.98, "O2": -1.37, "O3": -1.13}, "mean_basin_volumes_Å3": {"La": 18.1, "Pt": 12.1, "O": 13.4}}, "ground_state": {"method": "r²SCAN", "program": "our DFT code", "energy_above_hull_meV_per_atom": 27, "magnetic_order": "ferromagnetic"}, "notes_on_the_results": {"notes": ["The remaining notes are on the crystal's structure and ground state.", "The ground state's Fermi level lies about 0.4 eV below a gap of about 1.2 eV, with 2 holes between them for every 22 atoms.", "Spin–orbit coupling takes the ground state's density of states at the Fermi level from 0.40 to 0.52 per eV per atom.", "Spin–orbit coupling takes the ground state's largest spin moment from 0.30 to 0.16 μB."]}, "run_times": {"this_property": ["Our DFT code, r²SCAN single point with Bader charges (22 atoms, 384 k-points, spin-polarised): 1.7 min on 16 vCPUs (AMD EPYC)."]}}